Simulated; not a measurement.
{"formula": "GdAgGe", "space_group": "P-62m", "property": "sound speeds, the Debye temperature, and rough estimates of the thermal conductivity", "method": {"name": "Christoffel's equation for sound, starting from the crystal as relaxed in r²SCAN+D4", "program": "dft", "run_in": "r²SCAN+D4", "by_quantity": ["Debye temperature, longitudinal speed of sound, transverse speed of sound: r²SCAN+D4, from the elastic constants"], "in_general": "The elastic constants, from strained cells in the ground state's own method, give the speeds and the Debye temperature. Cahill's model gives the conductivity of a glass, and Slack's formula a rough one for the crystal, with no scattering calculated and the anharmonicity guessed from Poisson's ratio. In our test on 51 measured crystals, with r²SCAN's elastic constants, Slack's was typically off by a factor of 2.6, either way. The ground state's own program gives the stresses. Our own scripts fit the elastic constants to them, and apply the published formulas."}, "values": {"longitudinal_sound_speed_of_a_polycrystal_in_km/s": 4.27, "shear_sound_speed_of_a_polycrystal_in_km/s": 2.46, "Debye_mean_of_the_sound_speeds_in_km/s": 2.73, "highest_sound_speed_in_any_direction_in_km/s": 4.43, "lowest_sound_speed_in_any_direction_in_km/s": 2.24, "acoustic_impedance_of_a_polycrystal_in_MRayl": 38.2, "Debye_temperature_from_the_elastic_constants_in_K": 295, "least_lattice_thermal_conductivity_at_300_K_by_Cahill's_model_in_W/(m_K)": 0.63, "lattice_thermal_conductivity_at_300_K_by_Slack's_formula_in_W/(m_K)": null}, "structure": {"cell": {"a": 7.162, "c": 4.227}, "sites": [["Gd", "3f", 0.4154, 0, 0], ["Ag", "3g", 0.7503, 0, 0.5], ["Ge", "1a", 0, 0, 0], ["Ge", "2d", "1/3", "2/3", 0.5]], "relaxed_in": "r²SCAN+D4", "starting_structure": "a measured one from the Crystallography Open Database"}, "notes_on_the_results": {"notes": ["Sound, from the elastic constants by the DFT code's r²SCAN+D4: in a polycrystal 4.27 km/s lengthwise and 2.46 in shear, from a bulk modulus of 90.6 GPa, a shear modulus of 54.4 GPa and a density of 8.96 g/cm³. Its acoustic impedance is 38.2 MRayl.", "The three waves' speeds in km/s are 4.10, 2.72 and 2.36 along a; 4.19, 2.72 and 2.72 along c. Over all directions they range from 2.24 to 4.43.", "Debye temperature: 295 K, from a mean speed of 2.73 km/s, which is over the single crystal's directions and weights the slowest waves most.", "Cahill's model gives 0.63 W/(m K) at 300 K for the conductivity that its lattice would have as a glass, which is roughly the least that it could have.", "In r²SCAN+D4 it is a metal, whose electrons carry and scatter heat, so Slack's estimate is left out.", "A scan of these strained cells with the program dftd4 found no sharp step in D4."]}, "run_times": {"this_calculation": ["r²SCAN+D4 relaxation in a fixed cell for the elastic constants, 9 runs (18 atoms, 308 k-points, spin-polarised): from 5.3 min (4 steps) to 26 min (5 steps) on 16 vCPUs, summing to 1.9 h.", "dftd4, D4 dispersion coefficients under strain (18 atoms): 1 s on 4 vCPUs (Intel Xeon).", "Together these used 31 vCPU-hours."]}}